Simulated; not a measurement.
{"subject": "A step of wet etching: the Si–O bond of Si(CH₃)–O at a corner of the cage Si₄O₆, whose other corners bear H, attacked in water by HF, with 3 further water molecules", "context": "The cluster is a free molecule that stands for one site of a low-k organosilicate, with no lattice to hold it. The etchant is met in dilute HF. Clusters and etchants are crossed systematically, so this needn't be a workable etch, and one step's rate isn't a film's etch rate.", "cluster_smiles": "C[Si:1]12O[SiH]3O[SiH](O[SiH](O3)[O:2]1)O2", "etchant_smiles": "[FH:3]", "numbered_atoms": "1 is the centre, 2 leaves it, and 3 or an atom like it attacks. Protons on N, O, S and halogens are free to move, so the names are of the starting forms.", "total_charge": 0, "method": {"search": "A learned potential (OrbMol-v2), with a correction for the solvent that we fitted to DFT, searched at random for the complexes, intermediates and saddles, with protons passing directly or by way of the other molecules. It kept only paths on which the named etchant breaks the named bond, though a water may bind the centre too, and which leave the cluster's other bonds whole. So an attack by another of the molecules, on another bond or on a capping group may be faster. Most of that search ran on a quicker network that we taught to copy the potential, which then refined the lowest. All structures are closed shells, so no path by way of radicals, or of the solid's own electrons and holes, was searched.", "structures_and_vibrations": "B3LYP-D4 in PySCF, in a C-PCM continuum of water with SMD's radii (but at least 2 Å for metals), then converged the lowest candidates, followed each saddle downhill to both its ends by relaxations in short steps, and gave the vibrations, by differences of its forces. Its basis is def2-SVP on H to F, and def2-TZVP on heavier atoms without the main groups' f functions, with diffuse functions on N, chalcogens and halogens. Every structure, vibration and energy here is from DFT or beyond. ", "energies": "Final energies are single points by PySCF, in the def2-TZVPD basis with density fitting, in SMD's continuum of water at 25 °C, with SMD18's radii for Br and I and at least 2 Å for each metal. Elements past Kr have def2's scalar-relativistic core potentials, and there is no other relativity, no spin–orbit coupling and no counterpoise correction. The second continuum is C-PCM, with 1.2 times the van der Waals radii (1.32 Å for H, and at least 2.4 Å for metals) and no surface tensions. The values in a vacuum are on the same structures. There most ions with two or more negative charges don't bind their last electrons, which only the basis holds in. CCSD(T) is a composite estimate of its basis limit in a vacuum, with ωB97M-V's solvation energy added: Hartree–Fock in quadruple zeta, MP2's correlation extrapolated from triple and quadruple zeta (both by PySCF), and Psi4's DLPNO-CCSD(T) less its local MP2 in triple zeta, with its normal cut-offs, but for a tight one on pairs and looser ones on triples. The bases are jun-cc-pV(n+d)Z for H, B to F and Al to Cl, cc-pwCVnZ for the d block, and aug-cc-pwCVnZ less its highest diffuse shell for the heavier p block, with core potentials from Cu on. The d block's outer cores and the heavier p block's d shells are correlated, and other cores are frozen. On 14 small reactions of ours, the local approximation was 0.014 eV (0.6% of their mean size) from canonical CCSD(T) on average, and at most 0.04 eV (3%), and bound every complex a little too weakly. ωB97M-V was repeated in def2-QZVPPD, as a check of the basis. Psi4 repeated ωB97M-V as a second code, with PCMSolver's IEF-PCM on the same spheres, in the median of five tilings. It began from PySCF's orbitals in a small basis, and took from PySCF SMD's surface tensions and any core potentials' integrals.", "charges_and_bond_orders": "Charges, Wiberg's bond orders (both in intrinsic atomic orbitals) and frontier levels are ωB97M-V's in SMD. Atoms are numbered by their lines in that point's own structure, and angles are in degrees.", "free_energies": "A free energy adds to each method's energy the zero-point and thermal terms of a rigid rotor and harmonic oscillator, with Grimme's free-rotor entropy for soft modes, at 1 mol/L. Each state is the lowest arrangement that was found for it, with no symmetry number or entropy of conformers, so values are for one bond. Changes of conformer and of hydrogen bonds, the moves of protons away from an intermediate's centre or within the reactants' and products' complexes, and a metal's uptake of water are all taken to be fast.", "barriers_and_rates": "The barrier is the largest rise in free energy along the path, from the separate reactants, their complex, or any intermediate that is reached before that rise's top. B3LYP-D4, with estimated thermal terms, judges which minima off the path are so reached. But where such a minimum seemed deep enough to raise the barrier, and its way in lay within about 30 kJ/mol of that top, ωB97M-V at 25 °C settles it for all methods. Every method's barrier is along the path that is lowest by ωB97M-V, which needn't be its own lowest. Rates are Eyring's, with no tunnelling or recrossing. The continuum is that of pure water at 25 °C at every temperature, which is a rough stand-in for a hot or concentrated bath, and its own entropy is counted in the energy. Bringing molecules together costs a gas's entropy here, so a barrier from the separate reactants probably grows too fast with temperature, by roughly 15 kJ/mol in 100 K, and these rates give no reliable activation energy."}, "known_errors": "These calculations missed their check against measurements, in every method. On 31 measured rates of molecules in water, ωB97M-V's barriers are 13 kJ/mol (17%) off on average, which is over a hundredfold in rate. It orders 49 of 53 clearly different pairs of molecules' rates rightly, but its differences are about as far off as the measured ones are large. Against 19 etch rates of Si, Ge and their compounds, each taken as one site's barrier, it's 27 kJ/mol (30%) off, and orders only 16 of 21 clear pairs rightly, so it doesn't predict selectivities. Its 22 activation energies are 30 kJ/mol (51%) too low on average. No molecule tested an oxidation, fluoride's attack on Si, or any bond of Si or Ge but Si–O, and nothing tested HfO₂, ZrO₂, a low-k film or any III–V compound but AlN. For Si–O bonds, ωB97M-V's barriers are 13 kJ/mol (19%) too high on average for four methylsiloxanes with H₃O⁺ and OH⁻, but 30 (30%) too low against six etch rates of silica. In our own tests, three new searches in place of the one, with an earlier and less thorough way of following them up, moved 102 barriers by 4 kJ/mol (6%) on average, 13 of them by over 10, and by at most 26. Converging and vibrating the structures again in a triple-zeta basis on every atom moved 21 smaller cases' barriers by 1.2 kJ/mol (1.4%) on average, and by at most 4. The forces leave out the grid's response. Adding it, on a finer grid, moved 34 structures' free energies by 0.3 kJ/mol on average (0.4% of a typical barrier), and by at most 3.", "separate_reactants": {"about": "The zero of every level is the cluster alone at 1 mol/L, and the etchant together with its waters at 1 mol/L, each in the continuum.", "cluster": {"centre": "Si2", "centre's_charge": 1.81, "centre's_neighbours": [{"atoms": "Si2–O10", "group": "O(Si), which leaves", "length_ang": 1.669, "bond_order": 0.7, "charge": -1.01, "hydrogen_bonds_accepted": 0}, {"atoms": "Si2–C1", "group": "CH₃", "length_ang": 1.817, "bond_order": 0.87, "charge": -0.92, "angle_from_the_leaving_atom": 115}, {"atoms": "Si2–O3", "group": "O(Si)", "length_ang": 1.669, "bond_order": 0.7, "charge": -1.01, "hydrogen_bonds_accepted": 0, "angle_from_the_leaving_atom": 104}, {"atoms": "Si2–O11", "group": "O(Si)", "length_ang": 1.669, "bond_order": 0.7, "charge": -1.01, "hydrogen_bonds_accepted": 0, "angle_from_the_leaving_atom": 104}], "highest_filled_eV": -11.878, "lowest_empty_eV": 0.88}, "etchant_with_its_waters": {"molecules": "HF + 3 H₂O", "highest_filled_eV": -11.694}}, "mechanism": "associative: the centre takes a new group, and the bond breaks afterwards", "lowest_path_found": [{"point": "the reactants' complex", "molecules": "Si₄CH₆O₆ + HF + 3 H₂O", "free_energy_at_25_C_kJ_per_mol": {"ωB97M-V": 34.5, "PBE0-D3(BJ)": 31.1, "r²SCAN-D4": 31.9, "LC-ωPBE-D3(BJ)": 34.0, "ωB97M-V in C-PCM": 37.5}, "energy_without_thermal_terms_by_ωB97M-V_kJ_per_mol": -20.8, "centre": "Si2", "centre's_charge": 1.81, "centre's_neighbours": [{"atoms": "Si2–O10", "group": "O(Si), which leaves", "length_ang": 1.666, "bond_order": 0.7, "charge": -1.0, "hydrogen_bonds_accepted": 0}, {"atoms": "Si2–C1", "group": "CH₃", "length_ang": 1.815, "bond_order": 0.88, "charge": -0.92, "angle_from_the_leaving_atom": 115}, {"atoms": "Si2–O3", "group": "O(Si)", "length_ang": 1.665, "bond_order": 0.71, "charge": -1.0, "hydrogen_bonds_accepted": 0, "angle_from_the_leaving_atom": 104}, {"atoms": "Si2–O11", "group": "O(Si)", "length_ang": 1.677, "bond_order": 0.68, "charge": -1.0, "hydrogen_bonds_accepted": 1, "angle_from_the_leaving_atom": 103}]}, {"point": "saddle 1", "what": "Between the two ends of its descents, Si2–F12 forms and H22 moves from F12 to O13.", "unstable_mode_per_cm": "218i", "that_mode_mostly_changes": ["Si2–F12", "F12–H22", "O13–H22"], "free_energy_at_25_C_kJ_per_mol": {"ωB97M-V": 58.6, "PBE0-D3(BJ)": 60.5, "r²SCAN-D4": 54.7, "LC-ωPBE-D3(BJ)": 61.0, "ωB97M-V in C-PCM": 64.2}, "energy_without_thermal_terms_by_ωB97M-V_kJ_per_mol": 3.2, "centre": "Si2", "centre's_charge": 1.78, "centre's_neighbours": [{"atoms": "Si2–O10", "group": "O(Si), which leaves", "length_ang": 1.69, "bond_order": 0.66, "charge": -0.99, "hydrogen_bonds_accepted": 1}, {"atoms": "Si2–C1", "group": "CH₃", "length_ang": 1.838, "bond_order": 0.86, "charge": -0.89, "angle_from_the_leaving_atom": 122}, {"atoms": "Si2–O3", "group": "O(Si)", "length_ang": 1.729, "bond_order": 0.61, "charge": -1.03, "hydrogen_bonds_accepted": 0, "angle_from_the_leaving_atom": 97}, {"atoms": "Si2–O11", "group": "O(Si)", "length_ang": 1.68, "bond_order": 0.68, "charge": -1.0, "hydrogen_bonds_accepted": 0, "angle_from_the_leaving_atom": 107}, {"atoms": "Si2–F12", "group": "F", "length_ang": 2.226, "bond_order": 0.19, "charge": -0.61, "hydrogen_bonds_accepted": 1, "angle_from_the_leaving_atom": 83}], "other_changing_bonds": [{"atoms": "F12–H22", "length_ang": 1.203, "bond_order": 0.35}, {"atoms": "O13–H22", "length_ang": 1.149, "bond_order": 0.48}]}, {"point": "intermediate 1", "what": "an adduct", "molecules": "Si₄CH₆O₆F⁻ + H₃O⁺ + 2 H₂O", "free_energy_at_25_C_kJ_per_mol": {"ωB97M-V": 54.8, "PBE0-D3(BJ)": 56.5, "r²SCAN-D4": 50.1, "LC-ωPBE-D3(BJ)": 57.8, "ωB97M-V in C-PCM": 66.6}, "energy_without_thermal_terms_by_ωB97M-V_kJ_per_mol": -10.0, "centre": "Si2", "centre's_charge": 1.78, "centre's_neighbours": [{"atoms": "Si2–O10", "group": "O(Si), which leaves", "length_ang": 1.72, "bond_order": 0.63, "charge": -0.99, "hydrogen_bonds_accepted": 1}, {"atoms": "Si2–C1", "group": "CH₃", "length_ang": 1.862, "bond_order": 0.83, "charge": -0.9, "angle_from_the_leaving_atom": 125}, {"atoms": "Si2–O3", "group": "O(Si)", "length_ang": 1.706, "bond_order": 0.65, "charge": -1.01, "hydrogen_bonds_accepted": 0, "angle_from_the_leaving_atom": 108}, {"atoms": "Si2–O11", "group": "O(Si)", "length_ang": 1.815, "bond_order": 0.51, "charge": -1.04, "hydrogen_bonds_accepted": 0, "angle_from_the_leaving_atom": 92}, {"atoms": "Si2–F12", "group": "F", "length_ang": 1.802, "bond_order": 0.41, "charge": -0.6, "hydrogen_bonds_accepted": 1, "angle_from_the_leaving_atom": 88}]}, {"point": "saddle 2", "what": "Between the two ends of its descents, Si2–O10 breaks, H23 moves from O13 to O10 and H26 moves from O14 to O13.", "unstable_mode_per_cm": "427i", "that_mode_mostly_changes": ["O13–H26", "O14–H26"], "free_energy_at_25_C_kJ_per_mol": {"ωB97M-V": 49.4, "PBE0-D3(BJ)": 46.5, "r²SCAN-D4": 39.1, "LC-ωPBE-D3(BJ)": 48.5, "ωB97M-V in C-PCM": 60.1}, "energy_without_thermal_terms_by_ωB97M-V_kJ_per_mol": -2.4, "note": "By ωB97M-V, with the thermal terms, it lies under a neighbouring minimum, and so is no barrier from that side.", "centre": "Si2", "centre's_charge": 1.8, "centre's_neighbours": [{"atoms": "Si2–O10", "group": "O(Si), which leaves", "length_ang": 1.972, "bond_order": 0.39, "charge": -1.01, "hydrogen_bonds_accepted": 1}, {"atoms": "Si2–C1", "group": "CH₃", "length_ang": 1.861, "bond_order": 0.83, "charge": -0.89, "angle_from_the_leaving_atom": 88}, {"atoms": "Si2–O3", "group": "O(Si)", "length_ang": 1.718, "bond_order": 0.62, "charge": -0.99, "hydrogen_bonds_accepted": 1, "angle_from_the_leaving_atom": 87}, {"atoms": "Si2–O11", "group": "O(Si)", "length_ang": 1.689, "bond_order": 0.67, "charge": -1.01, "hydrogen_bonds_accepted": 0, "angle_from_the_leaving_atom": 90}, {"atoms": "Si2–F12", "group": "F", "length_ang": 1.709, "bond_order": 0.5, "charge": -0.65, "hydrogen_bonds_accepted": 0, "angle_from_the_leaving_atom": 177}], "other_changing_bonds": [{"atoms": "O10–H23", "length_ang": 1.561, "bond_order": 0.16}, {"atoms": "O13–H23", "length_ang": 1.021, "bond_order": 0.67}, {"atoms": "O13–H26", "length_ang": 1.242, "bond_order": 0.39}, {"atoms": "O14–H26", "length_ang": 1.177, "bond_order": 0.45}]}, {"point": "the products' complex", "molecules": "Si₄CH₇O₆F + 3 H₂O", "free_energy_at_25_C_kJ_per_mol": {"ωB97M-V": -46.5, "PBE0-D3(BJ)": -49.0, "r²SCAN-D4": -52.6, "LC-ωPBE-D3(BJ)": -42.5, "ωB97M-V in C-PCM": -46.2}, "energy_without_thermal_terms_by_ωB97M-V_kJ_per_mol": -96.7, "centre": "Si2", "centre's_charge": 1.9, "centre's_neighbours": [{"atoms": "Si2–O10", "group": "OH(Si), which leaves", "length_ang": 4.779, "bond_order": 0, "charge": -0.93, "hydrogen_bonds_accepted": 0}, {"atoms": "Si2–C1", "group": "CH₃", "length_ang": 1.822, "bond_order": 0.84, "charge": -0.94}, {"atoms": "Si2–O3", "group": "O(Si)", "length_ang": 1.645, "bond_order": 0.72, "charge": -1.01, "hydrogen_bonds_accepted": 0}, {"atoms": "Si2–O11", "group": "O(Si)", "length_ang": 1.645, "bond_order": 0.72, "charge": -1.01, "hydrogen_bonds_accepted": 0}, {"atoms": "Si2–F12", "group": "F", "length_ang": 1.619, "bond_order": 0.62, "charge": -0.56, "hydrogen_bonds_accepted": 1}]}], "barrier": {"at_25_C_kJ_per_mol": {"ωB97M-V": 58.6, "PBE0-D3(BJ)": 60.5, "r²SCAN-D4": 54.7, "LC-ωPBE-D3(BJ)": 61.0, "ωB97M-V in C-PCM": 66.6}, "range_over_the_methods_kJ_per_mol": 11.9, "that_range_as_percent_of_ωB97M-V's_barrier": 20, "by_ωB97M-V_it_runs": "from the separate reactants to saddle 1", "its_parts_by_ωB97M-V_kJ_per_mol": {"energy_in_a_vacuum": 5.0, "the_continuum": -1.8, "zero_point_energy": 3.0, "thermal_enthalpy": 0.4, "minus_T_times_entropy": 51.9}, "the_same_rise_by_the_structures'_B3LYP-D4_kJ_per_mol": 52.7, "the_same_rise_in_repeats_kJ_per_mol": {"ωB97M-V/def2-QZVPPD": 61.0, "ωB97M-V by Psi4": 58.5}}, "rates": [{"celsius": 25, "barrier_by_ωB97M-V_kJ_per_mol": 58.6, "log10_of_the_rate_per_second_with_1_mol_per_L_of_etchant": {"ωB97M-V": 2.5, "PBE0-D3(BJ)": 2.2, "r²SCAN-D4": 3.2, "LC-ωPBE-D3(BJ)": 2.1, "ωB97M-V in C-PCM": 1.1}, "log10_of_the_dilute_rate_constant_from_the_separate_reactants_by_ωB97M-V_L_per_mol_s": 2.5}, {"celsius": 80, "barrier_by_ωB97M-V_kJ_per_mol": 68.7, "log10_of_the_rate_per_second_with_1_mol_per_L_of_etchant": {"ωB97M-V": 2.7, "PBE0-D3(BJ)": 2.4, "r²SCAN-D4": 3.3, "LC-ωPBE-D3(BJ)": 2.3, "ωB97M-V in C-PCM": 1.5}}], "net_reaction": {"about": "That bond's reaction with the neutral reagent, between separate molecules in the continuum with no explicit water, each at 1 mol/L but for water, which is pure. Against eight measured equilibria, ωB97M-V's net reactions are 28 kJ/mol (109%) too favourable for the four in which HF replaces a borate's OH, and 6 (47%) off on average for the rest. Against the NBS tables (Wagman et al., J. Phys. Chem. Ref. Data 11, Suppl. 2, 1982), ωB97M-V in SMD hydrates a lone HF 14 kJ/mol (43%) too weakly, and a water 4 kJ/mol (16%) too strongly, which by itself makes the side with HF too high.", "smiles": "C[Si]12O[SiH]3O[SiH](O[SiH](O3)O1)O2 + F >> C[Si]1(F)O[SiH]2O[SiH](O)O[SiH](O2)O1", "free_energy_at_25_C_kJ_per_mol": {"ωB97M-V": -74.3, "PBE0-D3(BJ)": -76.3, "r²SCAN-D4": -83.4, "LC-ωPBE-D3(BJ)": -71.8, "CCSD(T)": -77.0, "ωB97M-V in C-PCM": -72.8}, "energy_without_thermal_terms_by_ωB97M-V_kJ_per_mol": -106.9}, "starts_in_the_search": 9988, "series": ["SiR with three bridges to the cage Si₄O₆, in which what changes is the group R on the centre", "Si(CH₃)–O at a corner of the cage Si₄O₆, whose other corners bear H with each etchant"], "structures_ang": {"the separate cluster": ["C -1.206 2.587 0.229", "Si -0.441 0.945 0.084", "O -0.350 0.351 -1.473", "Si 0.327 -1.135 -1.731", "O 1.835 -1.046 -1.043", "Si 1.935 -0.588 0.550", "O 0.963 -1.664 1.360", "Si -0.617 -1.805 0.868", "O -0.523 -2.171 -0.749", "O -1.221 -0.267 0.925", "O 1.133 0.857 0.632", "H -1.220 2.907 1.283", "H -2.241 2.558 -0.146", "H -0.637 3.324 -0.358", "H 0.347 -1.543 -3.128", "H 3.298 -0.538 1.058", "H -1.383 -2.772 1.640"], "the reactants' complex": ["C 0.558 0.611 -3.077", "Si 0.663 1.114 -1.335", "O 1.643 2.424 -1.023", "Si 1.814 2.957 0.534", "O 2.324 1.623 1.384", "Si 1.412 0.246 1.301", "O -0.115 0.714 1.772", "Si -0.827 1.980 0.953", "O 0.266 3.222 1.072", "O -0.790 1.526 -0.634", "O 1.262 -0.079 -0.320", "F 0.083 -3.541 1.497", "O -1.859 -1.607 2.190", "O 0.043 -2.649 -0.749", "O -2.397 -1.533 -0.526", "H -0.095 -0.270 -3.173", "H 0.144 1.429 -3.687", "H 1.558 0.355 -3.459", "H 2.689 4.110 0.675", "H 1.940 -0.866 2.076", "H -2.154 2.311 1.451", "H -3.151 -2.102 -0.744", "H -1.201 -2.327 2.116", "H -1.318 -0.798 2.243", "H 0.098 -3.182 0.537", "H 0.630 -1.867 -0.747", "H -2.344 -1.538 0.462", "H -0.876 -2.262 -0.792"], "saddle 1": ["C -1.391 -1.723 -2.268", "Si -0.106 -1.008 -1.166", "O 0.948 -2.363 -0.959", "Si 2.299 -2.320 -0.048", "O 3.197 -1.038 -0.623", "Si 2.392 0.402 -0.775", "O 1.813 0.725 0.761", "Si 0.878 -0.444 1.502", "O 1.801 -1.814 1.462", "O -0.384 -0.700 0.472", "O 1.057 0.093 -1.676", "F -1.412 0.775 -1.430", "O -1.848 2.255 0.343", "O -2.659 0.239 1.873", "O 0.476 3.228 1.128", "H -1.171 -2.780 -2.474", "H -1.429 -1.171 -3.219", "H -2.383 -1.643 -1.799", "H 3.061 -3.562 0.001", "H 3.225 1.479 -1.293", "H 0.462 -0.059 2.843", "H -1.606 1.552 -0.532", "H -0.985 2.637 0.694", "H -2.212 1.634 1.039", "H -3.560 -0.057 1.673", "H -2.071 -0.340 1.346", "H 0.519 3.534 2.048", "H 1.089 2.468 1.078"], "intermediate 1": ["C 0.371 -3.238 0.108", "Si 0.247 -1.433 -0.333", "O 1.247 -0.568 -1.411", "Si 0.715 0.694 -2.298", "O -0.427 0.119 -3.349", "Si -1.657 -0.757 -2.629", "O -2.407 0.364 -1.637", "Si -1.449 0.966 -0.434", "O -0.146 1.655 -1.227", "O -0.829 -0.306 0.397", "O -0.948 -1.819 -1.643", "F 1.440 -1.042 0.959", "O 1.435 3.040 0.662", "O -0.869 0.509 3.070", "O 1.514 1.083 2.305", "H 0.663 -3.809 -0.788", "H 1.076 -3.457 0.920", "H -0.630 -3.601 0.395", "H 1.775 1.443 -2.964", "H -2.581 -1.302 -3.620", "H -2.137 1.928 0.419", "H 1.585 0.260 1.717", "H 0.876 2.713 -0.075", "H 0.986 3.833 0.998", "H -0.920 -0.132 3.797", "H -0.998 -0.008 2.245", "H 0.594 0.966 2.737", "H 1.474 1.902 1.679"], "saddle 2": ["C -0.119 0.732 -2.163", "Si 1.052 0.005 -0.913", "O 0.731 -1.288 0.171", "Si 1.389 -1.403 1.672", "O 2.971 -0.920 1.512", "Si 3.278 0.603 0.913", "O 2.410 1.624 1.887", "Si 0.773 1.312 1.961", "O 0.679 -0.230 2.599", "O 0.247 1.201 0.433", "O 2.574 0.646 -0.561", "F 1.694 -1.104 -2.045", "O -2.310 1.500 0.253", "O -3.329 -0.500 -0.646", "O -1.719 -2.479 -0.243", "H -0.353 1.785 -1.958", "H 0.285 0.634 -3.181", "H -1.065 0.168 -2.129", "H 1.261 -2.735 2.252", "H 4.702 0.920 0.895", "H 0.079 2.280 2.810", "H -0.814 -2.110 -0.119", "H -1.294 1.394 0.284", "H -2.492 2.256 -0.329", "H -2.694 -1.291 -0.520", "H -2.823 0.479 -0.232", "H -3.460 -0.397 -1.604", "H -1.653 -3.082 -1.000"]}, "run_times": ["search by a learned potential (OrbMol-v2) plus a model of solvation (28 atoms): 627 s on 32 vCPUs (AMD EPYC).", "convergence of saddles, with the descents to their ends, by B3LYP-D4 in C-PCM water, in PySCF, 2 runs (28 atoms): 748 to 1,220 s each on 16 vCPUs (AMD EPYC).", "relaxation of the lowest candidates by B3LYP-D4 in C-PCM water, in PySCF, 4 runs (28 atoms): 54 to 949 s each on 16 vCPUs (AMD EPYC, Intel Xeon).", "vibrations by B3LYP-D4 in C-PCM water, in PySCF, 5 runs (28 atoms): 580 to 1,733 s each on 32 vCPUs (AMD EPYC, Intel Xeon).", "search by a learned potential (OrbMol-v2) plus a model of solvation, 3 runs (11 to 19 atoms): 68 to 238 s each on 16 vCPUs (AMD EPYC, Intel Xeon).", "relaxation of the lowest candidates by B3LYP-D4 in C-PCM water, in PySCF, 2 runs (17 to 19 atoms): 97 to 224 s each on 8 vCPUs (AMD EPYC, Intel Xeon).", "vibrations by B3LYP-D4 in C-PCM water, in PySCF, 2 runs (17 to 19 atoms): 527 to 733 s each on 16 vCPUs (AMD EPYC).", "relaxation of the lowest candidates by B3LYP-D4 in C-PCM water, in PySCF, 2 runs (2 to 11 atoms): 12 to 117 s each on 4 vCPUs (AMD EPYC).", "vibrations by B3LYP-D4 in C-PCM water, in PySCF, 2 runs (2 to 11 atoms): 7 to 113 s each on 4 vCPUs (AMD EPYC).", "search by a learned potential (OrbMol-v2) plus a model of solvation (2 atoms): 11 s on 4 vCPUs (AMD EPYC).", "def2-TZVPD single points in PySCF, in four functionals in SMD water, and in ωB97M-V also in C-PCM and a vacuum, 5 runs (28 atoms): 710 to 855 s each on 8 vCPUs (AMD EPYC, Intel Xeon).", "ωB97M-V/def2-QZVPPD single point in SMD water, in PySCF, 5 runs (28 atoms): 223 to 612 s each on 32 vCPUs (AMD EPYC, Intel Xeon).", "def2-TZVPD single points in PySCF, in four functionals in SMD water, and in ωB97M-V also in C-PCM and a vacuum, 4 runs (2 to 19 atoms): 11 to 946 s each on 4 vCPUs (AMD EPYC).", "ωB97M-V/def2-QZVPPD single point in SMD water, in PySCF (17 atoms): 165 s on 8 vCPUs (AMD EPYC).", "ωB97M-V/def2-QZVPPD single point in SMD water, in PySCF (11 atoms): 45 s on 4 vCPUs (Intel Xeon)."]}